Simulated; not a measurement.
{"formula": "Ca2AlTaO6", "space_group": "P2_1/c", "property": "the electronic and static permittivities, Born charges and optical vibrations at Γ", "method": {"name": "the dielectric response, starting from the crystal as relaxed in HSE06+D3", "program": "our DFT code", "run_in": "HSE06+D3", "by_quantity": ["birefringence: HSE06+D3, of the electrons alone, at long wavelengths; in size", "refractive index: HSE06+D3, of the electrons alone, at long wavelengths"], "in_general": "Perturbation theory gives the electronic permittivity and, except in most magnets, the Born charges. Where it can't take the ground state's functional, another stands in. Harmonic vibrations give the ions' part. Against measurements, r²SCAN's electronic permittivity was typically 5% off (HSE06's 2%), at worst 31% high or 66% low, and the top frequency 3%. Across 120 crystals, r²SCAN's static permittivity was typically 4% off below 20, and 21% above. Our DFT code gives the electrons' response and force constants. A repeat uses VASP. Our own scripts take slopes where runs give only forces or Berry phases, impose symmetry and sum rules, find the modes, and apply Gonze and Lee's formulas.", "caveats": ["Our DFT code calculated the response to a field and the vibrations at Γ by perturbation theory in HSE06+D3, for the relaxed crystal. The force constants come from a coarser k-mesh than usual, and are corrected by the change that r²SCAN shows between the two. The field's k-mesh was a little too coarse. So the response is corrected by two thirds of the change that r²SCAN shows from that mesh to a converged one, since HSE06's electronic permittivity changed by about that share in our tests.", "Those differ slightly, which adds to the error of any difference between the runs, and can by itself fail a check."]}, "values": {"electronic_permittivity": 3.81, "static_permittivity": 19.4, "refractive_index": 1.952, "birefringence": 0.012, "lowest_optical_vibration_at_Γ_in_cm⁻¹": 109, "highest_vibration_at_Γ_without_the_longitudinal_shift_in_cm⁻¹": 884, "highest_vibration_at_Γ_with_the_longitudinal_shift_in_cm⁻¹": 884}, "structure": {"cell": {"a": 5.314, "b": 5.379, "c": 9.217, "beta": 125.06}, "sites": [["Ca", "4e", 0.2414, 0.0367, 0.749], ["Al", "2a", 0, 0, 0], ["Ta", "2d", 0.5, 0, 0.5], ["O", "4e", 0.1689, 0.2165, 0.4623], ["O", "4e", 0.2455, 0.7079, 0.4618], ["O", "4e", 0.3178, 0.0166, 0.2449]], "relaxed_in": "HSE06+D3", "starting_structure": "a calculated one from the Open Quantum Materials Database"}, "notes_on_the_results": {"notes": ["Our DFT code calculated the response to a field and the vibrations at Γ by perturbation theory in HSE06+D3, for the relaxed crystal. The force constants come from a coarser k-mesh than usual, and are corrected by the change that r²SCAN shows between the two. The field's k-mesh was a little too coarse. So the response is corrected by two thirds of the change that r²SCAN shows from that mesh to a converged one, since HSE06's electronic permittivity changed by about that share in our tests. Uncorrected, its mean is 3.78.", "Electronic permittivity ε∞, with the ions held: 3.81 along b, and from 3.79 to 3.84 in the plane of a and c, with a mean of 3.81. Well below the gap and above the vibrations, the mean gives a refractive index of 1.952, and the birefringence is 0.012.", "Born charges in e, as means over directions: Ca +2.45, Al +3.75, Ta +6.06, O1 −2.44 (principal values −3.64, −1.85 and −1.84), O2 −2.46 (principal values −3.72, −1.85 and −1.81), O3 −2.45 (principal values −3.67, −1.93 and −1.76).", "Static permittivity, with the ions free and the cell held: 19.7 along b, and from 18.5 to 20.0 in the plane of a and c, with a mean of 19.4. Of the 15.6 that the ions add to the mean, 2.53 comes from the vibration at 281 cm⁻¹ (kinetic energy 64% O and 31% Ta), 2.33 from that at 280 cm⁻¹ (63% O and 28% Ta) and 2.28 from that at 290 cm⁻¹ (69% O and 23% Ta). The lowest vibration that adds 0.1 or more is at 186 cm⁻¹ (51% Ca, 34% O and 10% Al), and adds 1.09. The polar vibrations' mean frequency, weighted by what each adds and taken over inverse squares, is 263 cm⁻¹.", "Optical vibrations at Γ, without the longitudinal shift, run from 109 to 884 cm⁻¹, and number 57. The lowest one's kinetic energy is 69% Ta, 18% Ca and 11% O, and the highest one's 100% O. With the field that a long polar wave brings, the polar vibrations reach 826 cm⁻¹ at most, so the highest frequency is still the 884 of one that isn't polar."]}, "run_times": {"this_calculation": ["Our DFT code, HSE06+D3 DFPT Γ-point phonons with their ground state (20 atoms, 24 k-points): 6.7 min on 16 vCPUs (AMD EPYC).", "Our DFT code, r²SCAN DFPT Γ-point phonons with their ground state, 2 runs (20 atoms): 19 s (48 k-points) and 25 s (24 k-points) on 16 vCPUs (AMD EPYC).", "Our DFT code, HSE06 single point (20 atoms, 12 k-points): 7 s on 16 vCPUs (AMD EPYC).", "Our DFT code, HSE06 DFPT permittivity and Born charges with their ground state (20 atoms, 12 k-points): 5.2 min on 16 vCPUs (AMD EPYC).", "Our DFT code, r²SCAN DFPT permittivity and Born charges with their ground state (20 atoms, 12 k-points): 27 s on 16 vCPUs (AMD EPYC).", "Our DFT code, r²SCAN DFPT permittivity and Born charges with their ground state (20 atoms, 48 k-points, further k-points of its own for the field's response): 21 s on 16 vCPUs (Intel Xeon).", "Together these used 3.6 vCPU-hours."]}}